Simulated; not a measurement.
{"material": "amorphous Al₀.₈Er₀.₂O₁.₀₉N₀.₂₇ on Si₃Ge", "family": "amorphous insulators on silicon, germanium and other cubic channels", "design": {"channel": "Si3Ge", "host": "Al", "guest": "Er", "share": 0.2, "nitrogen": 0.2}, "what": "one periodic stack of amorphous Al₀.₈Er₀.₂O₁.₀₉N₀.₂₇ and Si₃Ge(001), with two interfaces", "formula": "Al47Er12Ge24N19O76Si64", "method": "A stack is periodic, with two abrupt interfaces on Si₃Ge(001), and has no native oxide, interlayer, hydrogen or fixed charge. The insulator has just enough extra anions to take the electrons of the faces' cut bonds. The channel is an unstrained, ordered cell of eight atoms, and not a random alloy. The insulator was melted and quenched between the faces by the learned potential PET-MAD, with every mass set to 25 u, under restraints that keep the channel whole, its back bonds free of anions, the anions apart and the film unpolarised. Then r²SCAN relaxed it for up to about eight steps at one k-point, with the channel's inner planes held, and lined up the two sides by the potentials at their atoms. The insulator's edges are medians over 6 cells of the glass alone, which PET-MAD quenched and r²SCAN relaxed. They are from PBE0 with 1/ε∞ of exact exchange, in one snapshot of PET-MAD's zero-point and 300 K vibrations. The channel's edges are HSE06's at r²SCAN's lattice, with the valence edge raised as spin–orbit coupling raises r²SCAN's. The code is our DFT code, but for the channel's lattice and spin–orbit shift and the glass's ε∞, which are VASP's.", "check_against_measurements": {"summary": "This method failed its check, against internal photoemission from one group on 12 channels and photoemission from seven groups on silicon. Between channels, a change in the insulator's conduction edge over the channel's valence edge was 0.68 eV off (root mean square), where 0.5 was allowed and predicting no change gives 0.70. A change of insulator was 0.69 eV off for electrons, against 0.64, and 0.87 for holes, against 0.92. Without silica, both were about twice as far off as predicting no change. Against internal photoemission, the conduction edges of insulators other than silica lay 0.5 eV too low on silicon, on average, and 0.5 eV too high on germanium. Barriers for holes were 0.7 eV too high on average, and Al₂O₃'s and HfO₂'s on silicon 0.9 to 2.3 eV too high. Nine of the alloy channels weren't compared, SiGe among them. The channel's gap, which the barrier for electrons subtracts, is unchecked, as are the density, the permittivity and the bonds.", "properties": {}}, "known_limit": "Where our DFT code holds a lanthanide's 4f shell in the core, it uses pslibrary's PAW files with an added f projector. That projector was set by agreement with VASP, so a repeat in VASP isn't wholly independent.", "caveats": ["The potential feels no long-range field, and it sets where the ions near the interface end up, and so the interface's dipole. Melting eight pairs again in r²SCAN moved their mean barriers by up to 0.7 eV, and the standard errors leave that out.", "A stack has a gap if r²SCAN gives it over 0.3 eV at its one k-point. The others are averaged in, and the mean is unsound if they are the majority.", "The learned potential treated Er as Y. DFT has Er with its 4f shell in the core, so the edges leave out any 4f levels.", "By our own rule, a cell is partly crystallised if its cations' strongest Bragg peak is over half a perfect crystal's. Glassy ones have 0.15 to 0.4 of it, and some lie between.", "The hybrid's gaps of these glasses can miss those of real films by about 2 eV either way. Silica's is 9.9 eV against a measured 8.9 (Afanas'ev and Stesmans, 2000)."], "against_photoemission": "This very pair wasn't compared. In the check's Al₂O₃ on Si, the insulator's conduction edge over the channel's valence edge is 1.37 eV below the median of 4 series of measurements (whose values span 0.6 eV), and the barrier for holes is 1.87 eV above the median of 6 series of measurements (whose values span 1.0 eV). Nitrogen moves the valence edge, and this design may miss by another amount.", "this_stack": {"electron_barrier_ev": null, "hole_barrier_ev": null, "r2scan_gap_at_one_k_point_ev": 0.521}, "mean_of_all_stacks": {"electron_barrier_ev": null, "hole_barrier_ev": null, "percent_with_a_gap": 80.0}, "partly_crystallised": false, "strongest_bragg_peak_of_the_cations": 0.158, "mean_atom_of_the_channel_faces": {"bonds_to_insulator_anions": 1.938, "bonds_to_insulator_cations": 0.0, "bonds_along_the_face": 0.0, "share_with_under_four_bonds": 0.062}, "largest_force_left_ev_angstrom": 0.183, "quench_ps": 13.8, "structure_from_learned_potential": {"lattice_angstrom": [[10.99, 0.0, 0.0], [0.0, 10.99, 0.0], [0.0, 0.0, 32.08]], "sites_fractional": [["Si", 0.9814, 0.98, 0.4345], ["Si", 0.2569, 0.2778, 0.43], ["Si", 0.9915, 0.4826, 0.4337], ["Si", 0.2662, 0.7878, 0.4311], ["Si", 0.486, 0.9881, 0.4234], ["Si", 0.776, 0.2795, 0.441], ["Si", 0.4728, 0.4758, 0.4299], ["Si", 0.7645, 0.7903, 0.4366], ["Ge", 0.1181, 0.3769, 0.385], ["Si", 0.3693, 0.1333, 0.3881], ["Ge", 0.1165, 0.8765, 0.3864], ["Si", 0.3746, 0.633, 0.3907], ["Ge", 0.6284, 0.3711, 0.3916], ["Si", 0.8749, 0.1298, 0.393], ["Ge", 0.629, 0.8736, 0.3841], ["Si", 0.8769, 0.6352, 0.3937], ["Si", 0.9958, 0.2457, 0.3443], ["Ge", 0.249, 0.0034, 0.3435], ["Si", 0.997, 0.7454, 0.3441], ["Ge", 0.2508, 0.5061, 0.3441], ["Si", 0.5016, 0.2509, 0.3447], ["Ge", 0.7548, 0.0084, 0.3439], ["Si", 0.4995, 0.747, 0.3434], ["Ge", 0.7523, 0.5054, 0.347], ["Si", 0.1236, 0.1264, 0.2998], ["Si", 0.3764, 0.3736, 0.2998], ["Si", 0.1236, 0.6264, 0.2998], ["Si", 0.3764, 0.8736, 0.2998], ["Si", 0.6236, 0.1264, 0.2998], ["Si", 0.8764, 0.3736, 0.2998], ["Si", 0.6236, 0.6264, 0.2998], ["Si", 0.8764, 0.8736, 0.2998], ["Si", 0.9986, 0.0014, 0.2579], ["Si", 0.2514, 0.2486, 0.2579], ["Si", 0.9986, 0.5014, 0.2579], ["Si", 0.2514, 0.7486, 0.2579], ["Si", 0.4986, 0.0014, 0.2579], ["Si", 0.7514, 0.2486, 0.2579], ["Si", 0.4986, 0.5014, 0.2579], ["Si", 0.7514, 0.7486, 0.2579], ["Ge", 0.1236, 0.3736, 0.2151], ["Si", 0.3764, 0.1264, 0.2151], ["Ge", 0.1236, 0.8736, 0.2151], ["Si", 0.3764, 0.6264, 0.2151], ["Ge", 0.6236, 0.3736, 0.2151], ["Si", 0.8764, 0.1264, 0.2151], ["Ge", 0.6236, 0.8736, 0.2151], ["Si", 0.8764, 0.6264, 0.2151], ["Si", 0.9986, 0.2486, 0.1713], ["Ge", 0.2514, 0.0014, 0.1713], ["Si", 0.9986, 0.7486, 0.1713], ["Ge", 0.2514, 0.5014, 0.1713], ["Si", 0.4986, 0.2486, 0.1713], ["Ge", 0.7514, 0.0014, 0.1713], ["Si", 0.4986, 0.7486, 0.1713], ["Ge", 0.7514, 0.5014, 0.1713], ["Si", 0.1236, 0.1264, 0.1285], ["Si", 0.3764, 0.3736, 0.1285], ["Si", 0.1236, 0.6264, 0.1285], ["Si", 0.3764, 0.8736, 0.1285], ["Si", 0.6236, 0.1264, 0.1285], ["Si", 0.8764, 0.3736, 0.1285], ["Si", 0.6236, 0.6264, 0.1285], ["Si", 0.8764, 0.8736, 0.1285], ["Si", 0.9956, 0.0056, 0.0864], ["Si", 0.2562, 0.2452, 0.0855], ["Si", 0.0084, 0.4897, 0.0895], ["Si", 0.2592, 0.7479, 0.0871], ["Si", 0.5097, 0.995, 0.0872], ["Si", 0.7485, 0.2483, 0.0863], ["Si", 0.5044, 0.4949, 0.0839], ["Si", 0.7526, 0.7453, 0.0867], ["Ge", 0.1233, 0.365, 0.0425], ["Si", 0.3948, 0.1264, 0.0459], ["Ge", 0.1324, 0.8828, 0.0483], ["Si", 0.3944, 0.6355, 0.0426], ["Ge", 0.623, 0.3574, 0.0387], ["Si", 0.8705, 0.129, 0.0423], ["Ge", 0.6366, 0.8738, 0.0414], ["Si", 0.8803, 0.6091, 0.0509], ["Si", 0.9816, 0.2565, 0.9991], ["Ge", 0.2928, 0.9807, 0.0048], ["Si", 0.0086, 0.738, 0.0165], ["Ge", 0.2309, 0.5325, 0.0068], ["Si", 0.5164, 0.2139, 0.9923], ["Ge", 0.7343, 0.0244, 0.9912], ["Si", 0.5008, 0.7783, 0.9942], ["Ge", 0.7807, 0.4714, 0.002], ["Al", 0.1987, 0.4974, 0.7793], ["Al", 0.7254, 0.9334, 0.7383], ["Al", 0.9074, 0.5193, 0.7916], ["O", 0.6878, 0.6295, 0.8781], ["Er", 0.3923, 0.7234, 0.6], ["Al", 0.7835, 0.1287, 0.6044], ["N", 0.9936, 0.7569, 0.6934], ["O", 0.6898, 0.0332, 0.6348], ["O", 0.5582, 0.016, 0.4666], ["O", 0.7414, 0.5178, 0.5134], ["O", 0.1066, 0.0765, 0.5723], ["Al", 0.5286, 0.0572, 0.7469], ["Al", 0.8234, 0.5632, 0.5577], ["N", 0.8782, 0.5406, 0.7384], ["Al", 0.344, 0.7313, 0.7533], ["Al", 0.0901, 0.4977, 0.8635], ["O", 0.3576, 0.8762, 0.5566], ["O", 0.1174, 0.3293, 0.5526], ["O", 0.3537, 0.791, 0.8855], ["N", 0.5946, 0.0947, 0.9705], ["Al", 0.9866, 0.9683, 0.5767], ["O", 0.6762, 0.0476, 0.8747], ["N", 0.0844, 0.8904, 0.9238], ["Al", 0.5865, 0.5178, 0.8629], ["O", 0.8511, 0.7365, 0.9148], ["Al", 0.1265, 0.0542, 0.9395], ["O", 0.2744, 0.2832, 0.6057], ["O", 0.652, 0.4416, 0.6479], ["N", 0.3732, 0.8556, 0.9782], ["N", 0.6692, 0.7523, 0.4764], ["N", 0.4788, 0.6634, 0.7286], ["O", 0.5667, 0.4066, 0.5537], ["Er", 0.2252, 0.7403, 0.9374], ["Er", 0.5017, 0.8442, 0.5043], ["O", 0.3901, 0.5248, 0.5945], ["Al", 0.6179, 0.3136, 0.6863], ["Er", 0.0385, 0.6979, 0.6184], ["Al", 0.3286, 0.6475, 0.856], ["N", 0.5844, 0.784, 0.9492], ["Al", 0.3413, 0.149, 0.8231], ["O", 0.1745, 0.6248, 0.88], ["O", 0.5395, 0.7872, 0.6381], ["O", 0.3806, 0.2866, 0.8491], ["Al", 0.5594, 0.0328, 0.6644], ["O", 0.2922, 0.4592, 0.5296], ["Al", 0.4453, 0.5057, 0.5382], ["Al", 0.3645, 0.2077, 0.6431], ["Al", 0.8487, 0.6362, 0.873], ["O", 0.0152, 0.1657, 0.7298], ["Al", 0.1581, 0.4032, 0.5031], ["N", 0.4345, 0.022, 0.8456], ["O", 0.6449, 0.0001, 0.7816], ["N", 0.2512, 0.8562, 0.7295], ["Er", 0.1341, 0.014, 0.7655], ["Er", 0.7134, 0.856, 0.5994], ["O", 0.7344, 0.6452, 0.5949], ["O", 0.8459, 0.0427, 0.5623], ["O", 0.2731, 0.5273, 0.9534], ["O", 0.438, 0.2895, 0.9583], ["Al", 0.6246, 0.6108, 0.4972], ["Er", 0.0157, 0.7176, 0.4965], ["Al", 0.8974, 0.4303, 0.6975], ["Al", 0.8331, 0.0497, 0.8808], ["N", 0.5916, 0.9598, 0.5531], ["Al", 0.9028, 0.8252, 0.8045], ["O", 0.5178, 0.3796, 0.7244], ["Al", 0.0839, 0.2185, 0.8572], ["Al", 0.8401, 0.3602, 0.8669], ["O", 0.4258, 0.0545, 0.6298], ["O", 0.6056, 0.2112, 0.8053], ["O", 0.0603, 0.4787, 0.8069], ["O", 0.8211, 0.394, 0.8111], ["Al", 0.4409, 0.0137, 0.5723], ["N", 0.873, 0.8873, 0.4591], ["O", 0.8431, 0.0058, 0.7067], ["O", 0.197, 0.2673, 0.4763], ["Al", 0.566, 0.7611, 0.6923], ["O", 0.227, 0.7866, 0.6354], ["Al", 0.344, 0.8835, 0.8396], ["O", 0.2071, 0.7751, 0.4782], ["Er", 0.7301, 0.0414, 0.5033], ["O", 0.1126, 0.6549, 0.991], ["O", 0.3661, 0.3771, 0.4378], ["Er", 0.9928, 0.3675, 0.6093], ["Al", 0.524, 0.5225, 0.7503], ["Al", 0.2071, 0.1959, 0.5639], ["O", 0.3647, 0.7474, 0.8089], ["N", 0.5512, 0.4753, 0.805], ["N", 0.2838, 0.2196, 0.6926], ["O", 0.5622, 0.1579, 0.7041], ["O", 0.8002, 0.8047, 0.7586], ["N", 0.0656, 0.5205, 0.4781], ["Al", 0.2532, 0.4412, 0.5853], ["N", 0.921, 0.8788, 0.6198], ["Al", 0.1066, 0.7546, 0.7354], ["Al", 0.592, 0.3543, 0.6042], ["O", 0.8914, 0.3615, 0.9799], ["Er", 0.4943, 0.9606, 0.9231], ["Al", 0.7383, 0.5759, 0.6437], ["O", 0.8872, 0.5177, 0.6501], ["Al", 0.5935, 0.0694, 0.8301], ["O", 0.8813, 0.3843, 0.442], ["O", 0.4381, 0.5364, 0.8815], ["O", 0.5075, 0.6589, 0.537], ["Al", 0.7002, 0.6827, 0.9331], ["Al", 0.6637, 0.3502, 0.8132], ["O", 0.9147, 0.8174, 0.9894], ["Al", 0.8811, 0.1644, 0.6952], ["O", 0.1321, 0.5148, 0.6098], ["O", 0.2883, 0.5215, 0.8234], ["N", 0.9198, 0.9384, 0.8475], ["O", 0.5094, 0.5114, 0.4787], ["O", 0.9109, 0.2141, 0.8688], ["O", 0.7187, 0.6896, 0.6845], ["O", 0.8921, 0.6656, 0.8215], ["O", 0.0983, 0.9966, 0.6805], ["O", 0.6782, 0.3814, 0.8703], ["O", 0.2779, 0.059, 0.9547], ["Al", 0.3847, 0.2732, 0.7328], ["Al", 0.2136, 0.8888, 0.6757], ["O", 0.3975, 0.139, 0.7675], ["O", 0.3113, 0.3817, 0.7664], ["Al", 0.8537, 0.6934, 0.7183], ["O", 0.7269, 0.5464, 0.9578], ["O", 0.2026, 0.6296, 0.7502], ["O", 0.8989, 0.1828, 0.6394], ["O", 0.1408, 0.3541, 0.88], ["O", 0.0343, 0.3556, 0.6816], ["O", 0.0754, 0.0263, 0.4698], ["O", 0.9556, 0.6444, 0.5563], ["O", 0.7838, 0.299, 0.7023], ["O", 0.1775, 0.1713, 0.8129], ["O", 0.8416, 0.4084, 0.5698], ["O", 0.8359, 0.9987, 0.9364], ["O", 0.6919, 0.2428, 0.5831], ["O", 0.1934, 0.9262, 0.8292], ["O", 0.3349, 0.1126, 0.5465], ["O", 0.9287, 0.4941, 0.8797], ["Al", 0.3974, 0.4082, 0.8156], ["Al", 0.0788, 0.9429, 0.8674], ["Al", 0.7216, 0.3503, 0.5337], ["N", 0.7358, 0.2422, 0.4904], ["Er", 0.2017, 0.9628, 0.5161], ["Al", 0.1234, 0.2341, 0.6973], ["O", 0.0349, 0.8417, 0.7745], ["O", 0.0485, 0.168, 0.9665], ["O", 0.0597, 0.8573, 0.5448], ["O", 0.5075, 0.2795, 0.6425], ["Al", 0.9558, 0.9146, 0.6734], ["N", 0.5743, 0.9245, 0.7097], ["Al", 0.9256, 0.8626, 0.938], ["O", 0.1176, 0.0935, 0.8869], ["O", 0.3764, 0.8916, 0.4452], ["Er", 0.3332, 0.3803, 0.9136]]}, "structure_after_r2scan": {"lattice_angstrom": [[10.99, 0.0, 0.0], [0.0, 10.99, 0.0], [0.0, 0.0, 32.08]], "sites_fractional": [["Si", 0.9803, 0.9767, 0.4325], ["Si", 0.2533, 0.2767, 0.427], ["Si", 0.9849, 0.4833, 0.4298], ["Si", 0.2638, 0.7841, 0.4282], ["Si", 0.4814, 0.9856, 0.42], ["Si", 0.7733, 0.2772, 0.4367], ["Si", 0.4678, 0.4754, 0.4269], ["Si", 0.7606, 0.7878, 0.4337], ["Ge", 0.1143, 0.3771, 0.3827], ["Si", 0.3663, 0.1326, 0.3868], ["Ge", 0.1143, 0.8747, 0.3846], ["Si", 0.3729, 0.6324, 0.3887], ["Ge", 0.6254, 0.3714, 0.3899], ["Si", 0.8752, 0.1281, 0.3921], ["Ge", 0.6262, 0.8733, 0.3819], ["Si", 0.873, 0.6364, 0.3919], ["Si", 0.9942, 0.2436, 0.3428], ["Ge", 0.2483, 0.0019, 0.3424], ["Si", 0.9954, 0.7441, 0.3427], ["Ge", 0.2506, 0.5048, 0.3427], ["Si", 0.4998, 0.2499, 0.3437], ["Ge", 0.7554, 0.0083, 0.3427], ["Si", 0.4983, 0.7458, 0.342], ["Ge", 0.751, 0.5046, 0.3455], ["Si", 0.1236, 0.1264, 0.2998], ["Si", 0.3764, 0.3736, 0.2998], ["Si", 0.1236, 0.6264, 0.2998], ["Si", 0.3764, 0.8736, 0.2998], ["Si", 0.6236, 0.1264, 0.2998], ["Si", 0.8764, 0.3736, 0.2998], ["Si", 0.6236, 0.6264, 0.2998], ["Si", 0.8764, 0.8736, 0.2998], ["Si", 0.9986, 0.0014, 0.2579], ["Si", 0.2514, 0.2486, 0.2579], ["Si", 0.9986, 0.5014, 0.2579], ["Si", 0.2514, 0.7486, 0.2579], ["Si", 0.4986, 0.0014, 0.2579], ["Si", 0.7514, 0.2486, 0.2579], ["Si", 0.4986, 0.5014, 0.2579], ["Si", 0.7514, 0.7486, 0.2579], ["Ge", 0.1236, 0.3736, 0.2151], ["Si", 0.3764, 0.1264, 0.2151], ["Ge", 0.1236, 0.8736, 0.2151], ["Si", 0.3764, 0.6264, 0.2151], ["Ge", 0.6236, 0.3736, 0.2151], ["Si", 0.8764, 0.1264, 0.2151], ["Ge", 0.6236, 0.8736, 0.2151], ["Si", 0.8764, 0.6264, 0.2151], ["Si", 0.9986, 0.2486, 0.1713], ["Ge", 0.2514, 0.0014, 0.1713], ["Si", 0.9986, 0.7486, 0.1713], ["Ge", 0.2514, 0.5014, 0.1713], ["Si", 0.4986, 0.2486, 0.1713], ["Ge", 0.7514, 0.0014, 0.1713], ["Si", 0.4986, 0.7486, 0.1713], ["Ge", 0.7514, 0.5014, 0.1713], ["Si", 0.1236, 0.1264, 0.1285], ["Si", 0.3764, 0.3736, 0.1285], ["Si", 0.1236, 0.6264, 0.1285], ["Si", 0.3764, 0.8736, 0.1285], ["Si", 0.6236, 0.1264, 0.1285], ["Si", 0.8764, 0.3736, 0.1285], ["Si", 0.6236, 0.6264, 0.1285], ["Si", 0.8764, 0.8736, 0.1285], ["Si", 0.9952, 0.0046, 0.086], ["Si", 0.2515, 0.2486, 0.0849], ["Si", 0.0052, 0.493, 0.0881], ["Si", 0.2575, 0.7495, 0.0858], ["Si", 0.5023, 0.0014, 0.0871], ["Si", 0.7455, 0.252, 0.0859], ["Si", 0.5023, 0.4951, 0.083], ["Si", 0.7529, 0.7441, 0.0867], ["Ge", 0.1182, 0.3665, 0.0403], ["Si", 0.3837, 0.1273, 0.0436], ["Ge", 0.1262, 0.8799, 0.0456], ["Si", 0.3871, 0.6299, 0.0404], ["Ge", 0.6202, 0.3599, 0.036], ["Si", 0.8684, 0.1302, 0.0428], ["Ge", 0.6198, 0.8621, 0.0443], ["Si", 0.879, 0.6121, 0.0477], ["Si", 0.9777, 0.2551, 0.997], ["Ge", 0.2853, 0.9762, 0.0022], ["Si", 0.0046, 0.7389, 0.0107], ["Ge", 0.2247, 0.5309, 0.0023], ["Si", 0.5062, 0.2159, 0.9906], ["Ge", 0.7036, 0.028, 0.0048], ["Si", 0.4934, 0.7688, 0.9931], ["Ge", 0.7813, 0.4731, 0.9989], ["Al", 0.1996, 0.5011, 0.7722], ["Al", 0.7276, 0.935, 0.7302], ["Al", 0.9113, 0.5264, 0.7851], ["O", 0.6829, 0.6276, 0.8745], ["Er", 0.3909, 0.7233, 0.5952], ["Al", 0.7746, 0.1215, 0.5965], ["N", 0.9991, 0.7695, 0.6839], ["O", 0.6832, 0.0216, 0.6258], ["O", 0.5559, 0.0106, 0.4628], ["O", 0.7369, 0.5104, 0.5084], ["O", 0.1026, 0.0742, 0.5635], ["Al", 0.5324, 0.0597, 0.7401], ["Al", 0.8241, 0.5559, 0.5515], ["N", 0.8999, 0.546, 0.7306], ["Al", 0.3445, 0.7373, 0.7462], ["Al", 0.0937, 0.5009, 0.858], ["O", 0.3595, 0.8713, 0.551], ["O", 0.1088, 0.3285, 0.5481], ["O", 0.3625, 0.7904, 0.8812], ["N", 0.5807, 0.0862, 0.9728], ["Al", 0.9815, 0.9683, 0.5691], ["O", 0.7039, 0.0605, 0.8622], ["N", 0.0925, 0.8801, 0.9177], ["Al", 0.5875, 0.5148, 0.8564], ["O", 0.8454, 0.7439, 0.9075], ["Al", 0.1164, 0.0506, 0.9358], ["O", 0.2708, 0.2802, 0.5986], ["O", 0.6487, 0.437, 0.6423], ["N", 0.3669, 0.8487, 0.9762], ["N", 0.6667, 0.7481, 0.4736], ["N", 0.4767, 0.6631, 0.7211], ["O", 0.5591, 0.4053, 0.549], ["Er", 0.2269, 0.7351, 0.9326], ["Er", 0.5014, 0.8408, 0.4996], ["O", 0.3792, 0.5277, 0.5898], ["Al", 0.6135, 0.3097, 0.6807], ["Er", 0.0425, 0.7107, 0.6061], ["Al", 0.3313, 0.6503, 0.8499], ["N", 0.5786, 0.7809, 0.9484], ["Al", 0.3497, 0.1485, 0.8168], ["O", 0.1794, 0.6273, 0.8746], ["O", 0.5423, 0.7813, 0.6311], ["O", 0.3828, 0.2879, 0.8434], ["Al", 0.5582, 0.027, 0.6575], ["O", 0.2845, 0.4588, 0.5252], ["Al", 0.4373, 0.5053, 0.5345], ["Al", 0.3605, 0.204, 0.6364], ["Al", 0.8432, 0.6364, 0.8679], ["O", 0.0169, 0.1352, 0.7279], ["Al", 0.15, 0.4035, 0.4992], ["N", 0.4459, 0.0237, 0.8387], ["O", 0.65, 0.0015, 0.7735], ["N", 0.2455, 0.8614, 0.7218], ["Er", 0.1136, 0.002, 0.7712], ["Er", 0.7085, 0.8485, 0.5921], ["O", 0.7387, 0.6384, 0.5897], ["O", 0.8425, 0.0417, 0.5538], ["O", 0.2707, 0.5235, 0.9487], ["O", 0.4362, 0.287, 0.9534], ["Al", 0.6205, 0.6071, 0.4946], ["Er", 0.0156, 0.7165, 0.4907], ["Al", 0.8998, 0.4214, 0.6935], ["Al", 0.8582, 0.0585, 0.8674], ["N", 0.5909, 0.9556, 0.5466], ["Al", 0.9073, 0.8211, 0.7963], ["O", 0.5099, 0.3762, 0.7176], ["Al", 0.0953, 0.2204, 0.8525], ["Al", 0.845, 0.3625, 0.8574], ["O", 0.4246, 0.0511, 0.623], ["O", 0.6082, 0.2135, 0.7958], ["O", 0.0633, 0.487, 0.8016], ["O", 0.8222, 0.4002, 0.8021], ["Al", 0.4404, 0.011, 0.566], ["N", 0.8701, 0.8838, 0.4557], ["O", 0.839, 0.0096, 0.697], ["O", 0.1918, 0.2657, 0.4731], ["Al", 0.5683, 0.7579, 0.6857], ["O", 0.2251, 0.7949, 0.627], ["Al", 0.3575, 0.8847, 0.8349], ["O", 0.2063, 0.7696, 0.4754], ["Er", 0.7258, 0.0388, 0.4975], ["O", 0.1097, 0.6555, 0.985], ["O", 0.3622, 0.3758, 0.4343], ["Er", 0.9859, 0.3607, 0.6049], ["Al", 0.5161, 0.5201, 0.743], ["Al", 0.2032, 0.1952, 0.5559], ["O", 0.369, 0.7511, 0.8025], ["N", 0.5509, 0.4767, 0.798], ["N", 0.2805, 0.2114, 0.6856], ["O", 0.5694, 0.1528, 0.6961], ["O", 0.8079, 0.8076, 0.7497], ["N", 0.0606, 0.5221, 0.4736], ["Al", 0.2435, 0.4409, 0.5811], ["N", 0.9131, 0.8783, 0.6115], ["Al", 0.1113, 0.7505, 0.726], ["Al", 0.5875, 0.3503, 0.5988], ["O", 0.888, 0.3597, 0.977], ["Er", 0.4772, 0.9507, 0.9259], ["Al", 0.7413, 0.5672, 0.6381], ["O", 0.8862, 0.5008, 0.6453], ["Al", 0.6042, 0.0732, 0.8227], ["O", 0.8772, 0.3834, 0.4386], ["O", 0.4376, 0.5309, 0.8744], ["O", 0.5046, 0.6581, 0.5338], ["Al", 0.6984, 0.6851, 0.9296], ["Al", 0.6653, 0.352, 0.8046], ["O", 0.9131, 0.8177, 0.9822], ["Al", 0.8844, 0.1728, 0.6886], ["O", 0.1199, 0.5136, 0.6049], ["O", 0.291, 0.5294, 0.8155], ["N", 0.9474, 0.9543, 0.83], ["O", 0.5025, 0.5115, 0.4756], ["O", 0.9265, 0.2238, 0.8571], ["O", 0.7231, 0.684, 0.6781], ["O", 0.8813, 0.6674, 0.8159], ["O", 0.0992, 0.0174, 0.664], ["O", 0.6828, 0.3808, 0.8618], ["O", 0.2725, 0.0483, 0.9505], ["Al", 0.3739, 0.2717, 0.7266], ["Al", 0.2073, 0.8966, 0.6681], ["O", 0.4014, 0.1408, 0.7608], ["O", 0.3092, 0.3824, 0.761], ["Al", 0.8631, 0.6961, 0.7094], ["O", 0.7326, 0.5488, 0.9537], ["O", 0.21, 0.6276, 0.7405], ["O", 0.886, 0.1762, 0.6314], ["O", 0.1498, 0.3588, 0.8742], ["O", 0.0141, 0.3079, 0.6776], ["O", 0.0755, 0.0153, 0.4686], ["O", 0.9524, 0.6427, 0.5485], ["O", 0.7789, 0.3, 0.6987], ["O", 0.1846, 0.1663, 0.809], ["O", 0.8397, 0.4016, 0.5646], ["O", 0.882, 0.0111, 0.9188], ["O", 0.6833, 0.2377, 0.5762], ["O", 0.2055, 0.9234, 0.8267], ["O", 0.3309, 0.1064, 0.5403], ["O", 0.9299, 0.497, 0.8725], ["Al", 0.3963, 0.4111, 0.8105], ["Al", 0.0889, 0.9414, 0.8633], ["Al", 0.7157, 0.345, 0.5286], ["N", 0.7315, 0.2369, 0.4855], ["Er", 0.2019, 0.9547, 0.5139], ["Al", 0.121, 0.1783, 0.6883], ["O", 0.0441, 0.8118, 0.77], ["O", 0.0509, 0.1695, 0.9649], ["O", 0.0639, 0.8464, 0.5435], ["O", 0.5017, 0.2778, 0.6366], ["Al", 0.9507, 0.9239, 0.6638], ["N", 0.5743, 0.9213, 0.7029], ["Al", 0.9292, 0.8656, 0.931], ["O", 0.1192, 0.0943, 0.8833], ["O", 0.374, 0.8879, 0.4417], ["Er", 0.3357, 0.3816, 0.9087]]}, "definitions": "The barrier for holes is the channel's valence edge less the insulator's, and that for electrons is the insulator's conduction edge less the channel's. By our own rule, the glass's valence edge passes over one filled level for every 20 anions, which in oxides usually puts it 0.2 to 0.7 eV under the highest, and with nitrogen can put it further. Its conduction edge passes over up to as many empty levels that are spread over fewer than ten atoms.", "notes_on_the_results": {"why_null": "On silicon, melts by this potential put the conduction edges of Al₂O₃, AlN and ZrO₂ 0.9 to 1.7 eV below those from internal photoemission. Si₃Ge wasn't compared, but its faces are mostly silicon, so its barriers are left null too where the cations are mostly Al or mostly Zr."}, "run_times": ["r²SCAN and HSE06 on the channel's crystal in our DFT code (8 atoms): 120 s on 16 vCPUs (Intel Xeon).", "melt, quench and vibrations of the glass with PET-MAD, 6 runs (118 atoms): 1,490 to 2,742 s each on 4 vCPUs (AMD EPYC, Intel Xeon).", "r²SCAN relaxation of the glass in our DFT code, 6 runs (118 atoms): 100 to 1,030 s each on 16 vCPUs (AMD EPYC, Intel Xeon).", "levels of the glass in our DFT code, once with HSE06 and twice with dielectric-dependent PBE0, 6 runs (118 atoms): 161 to 964 s each on 16 vCPUs (AMD EPYC, Intel Xeon).", "melt and quench of the insulator on the channel with PET-MAD, 10 runs (242 atoms): 845 to 1,918 s each on 16 vCPUs (AMD EPYC, Intel Xeon).", "r²SCAN relaxation of the stack in our DFT code, 10 runs (242 atoms): 141 to 527 s each on 16 vCPUs (AMD EPYC, Intel Xeon)."]}